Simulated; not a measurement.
{"formula": "V(SO4)2", "space_group": "P1", "property": "surface energy and band edges", "of": {"face": "(1 0 0)", "terminations": ["O, with O at 0.75 Å and S at 1.42 Å beneath it as cut", "O, with S at 1.43 Å beneath it as cut"]}, "method": {"name": "r²SCAN+U (U = 1 eV on V) on a slab", "program": "dft"}, "notes": ["The cut isn't flat, but goes round some atoms.", "The cut breaks 4.7 V–O (1.97 to 2.01 Å) bonds per nm², for the two new faces together.", "The slab's two sides differ, so its energy and stress are their means, and any pair of numbers is in the order of the terminations.", "In the slab, the orbitals that have a U started from the crystal's own filling. The free atoms were slightly shaken. The outer ions' other fillings weren't searched, and one may lie lower.", "The slab is bare and stoichiometric. A learned potential (PET-OMat) chose its cut and starting positions, from which r²SCAN+U relaxed it, with its middle held.", "The remaining notes are on the crystal's structure and ground state.", "r²SCAN+U can choose the wrong magnetic order, or give one to a crystal that really has none.", "A U can give moments to a compound with one d electron that really has none, as it does the metal SrVO₃, and VO₂, whose ions really pair.", "With a U, an order of the d orbitals can distort a crystal far more than it really does."], "caution": "Some of these results are doubtful; see the notes after them.", "values": {"mean_surface_energy_J_per_m2": null, "ionisation_energy_eV": null, "electron_affinity_eV": null}, "structure": {"cell": {"a": 8.161, "b": 8.216, "c": 8.699, "alpha": 117.21, "beta": 90.6, "gamma": 119.67}, "sites": [["V", "1a", 0, 0, 0], ["V", "1a", 0.1926, 0.4248, 0.6232], ["V", "1a", 0.4939, 0.9918, 0.4883], ["S", "1a", 0.1074, 0.4914, 0.3037], ["S", "1a", 0.3066, 0.2103, 0.8011], ["S", "1a", 0.3687, 0.1959, 0.3062], ["S", "1a", 0.5879, 0.9146, 0.8116], ["S", "1a", 0.8207, 0.9457, 0.3181], ["S", "1a", 0.8854, 0.5031, 0.818], ["O", "1a", 0.0828, 0.5624, 0.7806], ["O", "1a", 0.1383, 0.3233, 0.1671], ["O", "1a", 0.1564, 0.055, 0.8521], ["O", "1a", 0.1916, 0.0081, 0.1381], ["O", "1a", 0.1973, 0.2925, 0.7522], ["O", "1a", 0.2001, 0.5433, 0.4879], ["O", "1a", 0.2446, 0.7014, 0.3137], ["O", "1a", 0.2897, 0.2608, 0.4588], ["O", "1a", 0.322, 0.0609, 0.6314], ["O", "1a", 0.4491, 0.0789, 0.3386], ["O", "1a", 0.474, 0.6772, 0.7536], ["O", "1a", 0.4859, 0.3873, 0.9435], ["O", "1a", 0.5126, 0.37, 0.2885], ["O", "1a", 0.5255, 0.0385, 0.9382], ["O", "1a", 0.5589, 0.9151, 0.6351], ["O", "1a", 0.6109, 0.8628, 0.3151], ["O", "1a", 0.722, 0.3041, 0.6504], ["O", "1a", 0.8004, 0.0025, 0.8658], ["O", "1a", 0.8334, 0.9501, 0.1457], ["O", "1a", 0.8674, 0.6859, 0.8388], ["O", "1a", 0.8847, 0.484, 0.9718], ["O", "1a", 0.8868, 0.8229, 0.3344], ["O", "1a", 0.9074, 0.4221, 0.2791], ["O", "1a", 0.9323, 0.184, 0.469]], "relaxed_in": "r²SCAN+U (U = 1 eV on V)", "starting_structure": "a calculated one from the Materials Project", "slab": {"atoms": 66, "thickness_A": 13.5, "surface_cell": {"a": 8.22, "b": 8.7, "gamma": 117.2}}}, "ground_state": {"method": "r²SCAN+U", "program": "dft", "energy_above_hull_meV_per_atom": 18, "magnetic_order": "ferromagnetic", "kind_of_order_is_decided_in_this_method": false}, "notes_on_the_results": {"notes": ["The slab, or the cell that it's set against, may not have kept the crystal's state of spins and orbitals, since the slab has under a quarter of that cell's gap. So its figures are unreliable, and none is given as a value.", "The remaining notes are on the crystal's structure and ground state.", "The crystal's relaxation began in space group R3 with 33 atoms in the primitive cell, and didn't keep that symmetry.", "The crystal lies 18 meV per atom above another structure of this formula, one from the Materials Project in space group Pbca.", "The magnetic order is undecided, since the lowest states are too close to rank with confidence.", "The gap depends on the order: in r²SCAN+U and on the same k-points, another state, with opposed spins and no net moment, has a gap that is 0.11 eV wider."], "on_the_method": {"known_error": "None applies, since it gives no value."}}, "run_times": {"this_property": ["The learned potential PET-OMat, first guess at the structure, which DFT may not use (33 atoms): 24 s on 4 vCPUs (AMD EPYC).", "The learned potential PET-OMat, screening and relaxations of candidate slabs, 6 runs: from 2.9 min (at most 96 atoms, 1 face) to 22 min (at most 200 atoms, 6 faces) on 16 vCPUs, summing to 42 min.", "r²SCAN+U single point, 28 runs (spin-polarised): from 48 s (33 atoms, 80 k-points) to 24 min (99 atoms, 49 k-points, cell with vacuum) on 16 vCPUs (AMD EPYC), summing to 3.6 h.", "r²SCAN+U relaxation in a fixed cell, 10 runs (spin-polarised): from 1.7 min (33 atoms, 80 k-points, 7 steps) to 16 min (66 atoms, 25 k-points, cell with vacuum, 5 steps) on 16 vCPUs (AMD EPYC), summing to 51 min.", "r²SCAN+U single point with band energies, 2 runs (33 atoms, bands at 1 k-point, spin-polarised): 22 s (3×3×3 k-mesh) and 31 s (48 k-points) on 16 vCPUs (AMD EPYC).", "HSE06 single point with band energies (33 atoms, 3×3×3 k-mesh, bands at 5 k-points, spin-polarised): 73 s on 32 vCPUs (AMD EPYC).", "Together these used 83 vCPU-hours.", "These runs were for 8 cuts of its faces together."]}}